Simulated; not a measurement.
{"formula": "Cs3CdBr6", "space_group": "Cmc2_1", "property": "electric field gradients and quadrupole couplings", "method": {"name": "r²SCAN+rVV10", "program": "dft", "known_error": "In our tests on 74 crystals, 83 quadrupole couplings of various elements lay typically 10% from the measured ones, and within 25% four times in five, though small ones can be far off."}, "notes": ["The gradients are for atoms at rest. Vzz is the tensor's principal value of largest size. A coupling is the size of eQVzz/h, for the isotope's tabulated quadrupole moment Q (Stone, IAEA, INDC(NDS)-0833, 2021). A site's number counts its element's sites in the structure's order."], "caution": "Some of these results are doubtful; see the notes after them.", "structure": {"cell": {"a": 15.472, "b": 19.42, "c": 5.812}, "sites": [["Cs", "4a", 0, 0.1172, 0], ["Cs", "8b", 0.1801, 0.3863, 0.0408], ["Cd", "4a", 0, 0.2947, 0.5912], ["Br", "4a", 0, 0.2888, 0.1248], ["Br", "4a", 0, 0.4287, 0.6201], ["Br", "8b", 0.1472, 0.2314, 0.6409], ["Br", "8b", 0.1584, 0.0017, 0.2714]], "relaxed_in": "r²SCAN+rVV10", "starting_structure": "a calculated one from the Alexandria database"}, "values": {"sites": {"Cs1": {"Vzz_1e21_V_per_m2": -5.93, "asymmetry": 0.97, "isotope": "133Cs", "quadrupole_coupling_size_MHz": 0.492, "highest_NQR_line_MHz": 0.095}, "Cs2": {"Vzz_1e21_V_per_m2": -8.54, "asymmetry": 0.5, "isotope": "133Cs", "quadrupole_coupling_size_MHz": 0.708, "highest_NQR_line_MHz": 0.148}, "Cd": {"Vzz_1e21_V_per_m2": 6.75, "asymmetry": 0.11}, "Br1": {"Vzz_1e21_V_per_m2": 20.0, "asymmetry": 0.11, "Vzz_axis": "along c (towards a neighbouring Cd)", "isotope": "79Br", "quadrupole_coupling_size_MHz": 149, "highest_NQR_line_MHz": 74.9}, "Br2": {"Vzz_1e21_V_per_m2": 21.3, "asymmetry": 0.4, "Vzz_axis": "along b (towards a neighbouring Cd)", "isotope": "79Br", "quadrupole_coupling_size_MHz": 159, "highest_NQR_line_MHz": 81.5}, "Br3": {"Vzz_1e21_V_per_m2": 22.7, "asymmetry": 0.3, "Vzz_axis": "towards a neighbouring Cd", "isotope": "79Br", "quadrupole_coupling_size_MHz": 169, "highest_NQR_line_MHz": 85.8}, "Br4": {"Vzz_1e21_V_per_m2": 49.5, "asymmetry": 0.04, "Vzz_axis": "along c (towards a neighbouring Br)", "isotope": "79Br", "quadrupole_coupling_size_MHz": 369, "highest_NQR_line_MHz": 185}}}, "ground_state": {"method": "r²SCAN+rVV10", "program": "dft", "energy_above_hull_meV_per_atom": 95, "magnetic_order": "none"}, "notes_on_the_results": {"notes": ["By Löwdin's projections, Br2's p orbital along the axis of Vzz holds 1.77 electrons, and the two across it 1.90 each on average; Br3's p orbital along the axis of Vzz holds 1.75 electrons, and the two across it 1.90 each on average; Br4's p orbital along the axis of Vzz holds 1.46 electrons, and the two across it 1.88 each on average. These counts move charge from anions to cations, so they compare only between sites with like neighbours, and to about 0.03 electron. In our tests such counts followed large changes of a gradient, but not always those of about 10%.", "At Cs1, Cs2 and Cd, a coarser mesh of k-points may change the gradient by up to a quarter, or by 0.04 × 10²¹ V/m² where it is small.", "Where the asymmetry is near 1, Vzz's sign and axis say little.", "The remaining notes are on the crystal's structure and ground state.", "In our runs, under 1% of the halogen-rich crystals that began from a measured structure were metals without moments. So the real crystal may distort, split its valences or take moments, and have a gap, though HSE06 seldom opened one in such a metal's own structure."]}, "run_times": {"this_property": ["r²SCAN+rVV10 single point with electric field gradients, 2 runs (20 atoms): 37 s (120 k-points) and 59 s (275 k-points) on 16 vCPUs (Intel Xeon).", "r²SCAN+rVV10 single point (20 atoms, 120 k-points): 51 s on 16 vCPUs (Intel Xeon).", "Together these used 39 vCPU-minutes."]}}